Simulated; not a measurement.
{"formula": "VMn4Ga", "space_group": "C2/m", "property": "relaxed structure and formation energy", "method": {"name": "r²SCAN", "program": "dft", "known_error": "On magnetic metals in our tests, it missed measured formation enthalpies by 0.08 eV per atom and volumes by 2% on average. Its competing phases and elements may have used any of our builds. Put on one zero, their energies agreed within 0.13 meV per atom in nine of ten, but about one magnetic run in fifty ended in another state."}, "notes": ["A learned potential took the relaxation's first steps, and DFT finished it. No distortion of lower symmetry was looked for, except any that an order of spins or orbitals brings, so the crystal may be unstable against one.", "The hull is built from a list of measured and predicted phases of these elements, in the same method. Most of those were relaxed by a learned potential and then loosely by DFT, which in a few left the potential's cell as it was.", "In our tests the cohesive energies of 22 transition metals missed by 0.4 eV per atom on average, and a compound carries its elements' errors in proportion.", "The states at the Fermi level are averaged over about 0.1 eV.", "A label such as Mn1 counts that element's sites, in the structure's order.", "The formation energy is relative to bcc V, antiferromagnetic δ-Mn (lower in r²SCAN than its usual form) and α-Ga.", "Our list of phases has no other structure of this formula, so none was compared.", "r²SCAN can give a metal moments that are too large, or that the real one lacks, and can choose the wrong order.", "r²SCAN's large moments on Mn made several metals' volumes over 5% too large in our tests."], "values": {"formation_energy_eV_per_atom": -0.19, "energy_above_hull_meV_per_atom": 17, "cohesive_energy_eV_per_atom": 3.59, "band_gap_eV": 0.0, "states_at_fermi_level_per_eV_per_atom": 0.47, "unenhanced_sommerfeld_coefficient_mJ_per_K2_per_mol_of_atoms": 1.1, "density_g_per_cm3": 6.58, "volume_Å3_per_atom": 14.32, "magnetic_order": "antiferromagnetic", "kind_of_order_is_decided_in_this_method": true, "net_moment_μB_per_formula_unit": 0.0, "dimensions_of_bonding": 3, "is_polar": false, "nearest_neighbours_Å": {"Mn–Mn": 2.6, "V–Mn": 2.63, "Mn–Ga": 2.67}, "neighbours": {"V": "10 Mn (4 at 2.63, 4 at 2.65 and 2 at 3.04 Å), 2 Ga at 2.99 Å and 2 V at 3.13 Å", "Mn1": "2 V at 2.63 Å, 9 Mn at 2.64 to 3.13 Å and 3 Ga (2 at 2.67 and 1 at 3.06 Å)", "Mn2": "9 Mn at 2.60 to 3.13 Å, 3 V (2 at 2.65 and 1 at 3.04 Å) and 2 Ga at 2.67 Å", "Ga": "10 Mn (8 at 2.67 and 2 at 3.06 Å), 2 V at 2.99 Å and 2 Ga at 3.13 Å"}, "lowest_mixture_of_other_formulas": [{"formula": "Mn2VGa", "space_group": "Fm-3m", "share_of_atoms": 0.667, "formation_energy_eV_per_atom": -0.311, "structure_is_from": "the Materials Project"}, {"formula": "Mn", "share_of_atoms": 0.333}], "energy_above_that_mixture_meV_per_atom": 17}, "structure": {"cell": {"a": 9.648, "b": 3.134, "c": 5.981, "beta": 108.17}, "sites": [["V", "2a", 0, 0, 0], ["Mn", "4i", 0.3335, 0, 0.6717], ["Mn", "4i", 0.3319, 0, 0.1615], ["Ga", "2c", 0, 0, 0.5]], "relaxed_in": "r²SCAN", "before_relaxation": {"source": "a calculated one from the Alexandria database", "space_group": "C2/m", "cell": {"a": 9.153, "b": 2.877, "c": 5.54, "beta": 107.72}, "sites": [["V", "2a", 0, 0, 0], ["Mn", "4i", 0.3279, 0, 0.6665], ["Mn", "4i", 0.3287, 0, 0.1594], ["Ga", "2c", 0, 0, 0.5]]}}, "run_times": {"relaxation_and_ground_state": ["The learned potential PET-OMat, first guess at the structure, which DFT may not use (6 atoms): 7 s on 4 vCPUs (Intel Xeon).", "r²SCAN single point, 2 runs (6 atoms, spin-polarised): 26 s (144 k-points) and 48 s (525 k-points, light settings) on 4 vCPUs (AMD EPYC).", "r²SCAN relaxation, 6 runs (spin-polarised): from 13 s (6 atoms, 525 k-points, 4 steps) to 37 s (6 atoms, 525 k-points, 17 steps) on 16 vCPUs (AMD EPYC), summing to 2.2 min.", "r²SCAN single point, 17 runs (6 atoms, spin-polarised, light settings): from 13 s (432 k-points) to 48 s (525 k-points) on 4 vCPUs (AMD EPYC), summing to 6.4 min.", "r²SCAN single point, 22 runs (spin-polarised): from 7 s (12 atoms, 216 k-points, light settings) to 18 s (12 atoms, 540 k-points) on 16 vCPUs (AMD EPYC), summing to 4.0 min.", "r²SCAN single point with band energies (12 atoms, 540 k-points, bands at 364 k-points, spin-polarised): 33 s on 16 vCPUs (AMD EPYC).", "Together these used 2.3 vCPU-hours."]}}